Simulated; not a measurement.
{"formula": "Nb2VFe3", "space_group": "R-3m", "property": "electric field gradients and quadrupole couplings", "method": {"name": "r²SCAN", "program": "dft", "known_error": "In our tests on 74 crystals, none a known magnet or with a U, 83 quadrupole couplings lay typically 10% from the measured ones, but small ones can be far off, and in four salts with nearly degenerate d orbitals Fe's Mössbauer splittings were mostly 1.6 to 3 times too large."}, "notes": ["The gradients are for atoms at rest. Vzz is the tensor's principal value of largest size. A coupling is the size of eQVzz/h, for the isotope's tabulated quadrupole moment Q (Stone, IAEA, INDC(NDS)-0833, 2021).", "The gradients are those of the magnetic state, whose order, uneven filling of the orbitals or slight distortion can give a site a gradient or an asymmetry that the structure's symmetry forbids. Where it makes a site's atoms differ, the largest is given. An NQR line leaves out the hyperfine field of that order, which would split it.", "The remaining notes are on the crystal's structure and ground state.", "r²SCAN can give a metal moments that are too large, or that the real one lacks, and can choose the wrong order."], "caution": "Some of these results are doubtful; see the notes after them.", "structure": {"cell": {"a": 4.885, "c": 12.077}, "sites": [["Nb", "6c", 0, 0, 0.3731], ["V", "3a", 0, 0, 0], ["Fe", "9d", 0.5, 0, 0.5]], "relaxed_in": "r²SCAN", "starting_structure": "a calculated one from the Alexandria database"}, "values": {"sites": {"Nb": {"Vzz_1e21_V_per_m2": -0.35, "asymmetry": 0.0, "Vzz_axis": "along c (towards a neighbouring Nb)", "isotope": "93Nb", "quadrupole_coupling_size_MHz": 2.71, "highest_NQR_line_MHz": 0.451}, "V": {"Vzz_1e21_V_per_m2": -1.61, "asymmetry": 0.0, "isotope": "51V", "quadrupole_coupling_size_MHz": 2.02, "highest_NQR_line_MHz": 0.434}, "Fe": {"Vzz_1e21_V_per_m2": -2.93, "asymmetry": 0.14}}}, "ground_state": {"method": "r²SCAN", "program": "dft", "energy_above_hull_meV_per_atom": 0, "magnetic_order": "antiferromagnetic"}, "notes_on_the_results": {"notes": ["By Löwdin's projections, Nb's d orbitals hold 4.45 electrons, and dxy + dx²−y² − (dxz + dyz)/2 − dz² is +0.01, with z along the axis of Vzz. These counts move charge from anions to cations, so they compare only between sites with like neighbours, and to about 0.03 electron. A positive imbalance makes Vzz more positive, but uneven p orbitals, which aren't counted, often outweigh it.", "At V and Fe, a coarser mesh of k-points may change the gradient by up to a quarter, or by 0.04 × 10²¹ V/m² where it is small."]}, "run_times": {"this_property": ["r²SCAN single point with electric field gradients, 2 runs (12 atoms, spin-polarised): 16 s (500 k-points) and 28 s (1,323 k-points) on 16 vCPUs (AMD EPYC).", "r²SCAN single point (12 atoms, 500 k-points, spin-polarised): 22 s on 16 vCPUs (AMD EPYC).", "Together these used 18 vCPU-minutes."]}}